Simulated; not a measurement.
{"formula": "Ba3ReO5Cl2", "space_group": "Cmcm", "property": "magnetic ground state among collinear orders", "method": {"name": "r²SCAN", "program": "dft", "known_error": "On insulators without a U in our tests, it told rightly whether a magnet has a net moment or is an antiferromagnet in 124 of 135, missed measured ordered moments by 0.4 μB on average, and gave an order to 9 of 22 that really have none. Its competing phases and elements may have used any of our builds. Put on one zero, their energies agreed within 0.13 meV per atom in nine of ten, but about one magnetic run in fifty ended in another state."}, "notes": ["The moments are spins alone, and a site's is that within a sphere whose radius is about 0.4 of its atom's shortest bond. That holds only a third to three quarters of a 4d or 5d ion's spin.", "A label such as O1 counts that element's sites, in the structure's order.", "The values with spin–orbit coupling rest on a further run, with no atom moved and the spins started along c. All the others leave it out.", "The magnetic orders were compared without spin–orbit coupling, which is strong on Re, and can change which is lowest."], "caution": "Some of these results are doubtful; see the notes after them.", "structure": {"cell": {"a": 5.808, "b": 13.97, "c": 11.478}, "sites": [["Ba", "4c", 0, 0.0986, 0.25], ["Ba", "8f", 0, 0.3477, 0.0422], ["Re", "4c", 0, 0.763, 0.25], ["O", "4c", 0, 0.8854, 0.25], ["O", "16h", 0.2217, 0.2771, 0.6374], ["Cl", "4a", 0, 0, 0], ["Cl", "4c", 0, 0.506, 0.25]], "relaxed_in": "r²SCAN", "starting_structure": "a calculated one from the Open Quantum Materials Database"}, "values": {"magnetic_order": "antiferromagnetic", "kind_of_order_is_decided_in_this_method": true, "net_moment_μB_per_formula_unit": 0.0, "site_moments_μB": {"Re": [0.34, -0.34], "O1": [0.03, -0.03], "O2": [0.05, -0.05]}, "with_spin_orbit": {"sizes_of_spin_moments_μB": {"Re": 0.33}}, "without_it_on_the_same_k_points": {"sizes_of_spin_moments_μB": {"Re": 0.34}}, "list_of_orders": [{"order": "the ground state's order (spins opposed in all of the Re–Re pairs at 5.81 Å, half at 6.44 Å and half at 7.56 Å)", "energy_meV_per_magnetic_atom": -1.8}, {"order": "spins opposed in none of the Re–Re pairs at 5.81 Å, all at 6.44 Å and none at 7.56 Å", "energy_meV_per_magnetic_atom": -1.0}, {"order": "spins opposed in none of the Re–Re pairs at 5.81 Å, all at 6.44 Å and all at 7.56 Å", "energy_meV_per_magnetic_atom": -0.8}, {"order": "spins opposed in none of the Re–Re pairs at 5.81 Å, half at 6.44 Å and none at 7.56 Å", "energy_meV_per_magnetic_atom": -0.5}, {"order": "parallel spins", "energy_meV_per_magnetic_atom": 0}]}, "ground_state": {"method": "r²SCAN", "program": "dft", "energy_above_hull_meV_per_atom": 0}, "notes_on_the_results": {"notes": ["By their coarse meshes of k-points, the list's energies can be several meV off.", "Spins are opposed in all of the Re–Re pairs at 5.81 Å and in half at 6.44 Å. The spins form (110) layers 2.5 to 2.8 Å apart, two up and two down.", "This is the lowest state found from eight collinear starts. The list's distances and energies, per Re, are from rougher runs with fewer k-points, on the structure relaxed from parallel spins. With the full k-points, and relaxed only where that promised a gain, this state lies 1.8 meV per Re below parallel spins. Relaxing this order promised next to no gain, so its structure is the one to which the parallel start relaxed. The list leaves out further states, from −0.4 up.", "Without a U, the gap in r²SCAN of a compound with moments on an open d shell can be several times too narrow."]}}